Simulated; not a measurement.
{"formula": "La2W3O12", "space_group": "C2/c", "property": "infrared spectrum", "method": {"name": "r²SCAN, from the harmonic vibrations at Γ and the Born charges", "program": "dft", "known_error": "In our tests of r²SCAN on 200 measured infrared and Raman lines of 41 crystals, half of the frequencies were within 1.6% and nine in ten within 7%, soft ones worst, but no intensity was compared with a measurement."}, "notes": ["By symmetry, the optical modes are 25Ag + 26Bg, seen in Raman spectra alone; and 24Au + 24Bu, seen in infrared spectra alone.", "The lines are at their harmonic, transverse frequencies. Stability away from Γ wasn't calculated. Only some are described one by one, mostly the strongest. Intensities are areas, averaged over directions and for a mole of the formula as it's written. A relative one has the largest as 100, and is null where symmetry forbids the line. Brackets give the direction of the field that is absorbed. Only the main shares of the kinetic energy are given. A line with no motion named may still stretch bonds.", "The values leave out spin–orbit coupling.", "The remaining notes are on the crystal's structure and ground state.", "In a wide-gap oxide of Ti, V, Nb, Ta, Mo or W, the gap in r²SCAN is typically 0 to 15% below the measured edge of absorption, by our tests."], "structure": {"cell": {"a": 7.902, "b": 11.844, "c": 11.719, "beta": 109.43}, "sites": [["La", "8f", 0.1815, 0.1264, 0.0959], ["W", "4e", 0, 0.882, 0.25], ["W", "8f", 0.1544, 0.3537, 0.5466], ["O", "8f", 0.0122, 0.0404, 0.8853], ["O", "8f", 0.0683, 0.3, 0.9616], ["O", "8f", 0.1178, 0.2127, 0.4265], ["O", "8f", 0.1374, 0.4613, 0.4415], ["O", "8f", 0.191, 0.2042, 0.7804], ["O", "8f", 0.2191, 0.4223, 0.6901]], "relaxed_in": "r²SCAN", "starting_structure": "a calculated one from the Materials Project"}, "values": {"infrared_active_lines": 48, "strongest_line_cm-1": 637, "its_intensity_km_per_mol": 3415, "total_intensity_km_per_mol": 14627, "highest_polar_longitudinal_frequency_cm-1": 975, "lines": [{"frequency_cm-1": 37, "symmetry": "Au (∥ b)", "relative_intensity": 0, "raman_active": false, "kinetic_energy": "W 51%, La 31%, O 18%"}, {"frequency_cm-1": 147, "symmetry": "Bu (⊥ b)", "relative_intensity": 15, "raman_active": false, "kinetic_energy": "La 47%, O 35%, W 18%"}, {"frequency_cm-1": 637, "symmetry": "Bu (⊥ b)", "relative_intensity": 100, "raman_active": false, "kinetic_energy": "O 87%", "motion": "stretches W–O"}, {"frequency_cm-1": 724, "symmetry": "Au (∥ b)", "relative_intensity": 28, "raman_active": false, "kinetic_energy": "O 92%", "motion": "stretches W–O"}, {"frequency_cm-1": 747, "symmetry": "Bu (⊥ b)", "relative_intensity": 45, "raman_active": false, "kinetic_energy": "O 87%", "motion": "stretches W–O"}, {"frequency_cm-1": 790, "symmetry": "Au (∥ b)", "relative_intensity": 37, "raman_active": false, "kinetic_energy": "O 90%", "motion": "stretches W–O"}, {"frequency_cm-1": 820, "symmetry": "Bu (⊥ b)", "relative_intensity": 49, "raman_active": false, "kinetic_energy": "O 91%", "motion": "stretches W–O"}, {"frequency_cm-1": 866, "symmetry": "Bu (⊥ b)", "relative_intensity": 24, "raman_active": false, "kinetic_energy": "O 89%", "motion": "stretches W–O"}, {"frequency_cm-1": 936, "symmetry": "Au (∥ b)", "relative_intensity": 15, "raman_active": false, "kinetic_energy": "O 96%", "motion": "stretches W–O"}, {"frequency_cm-1": 960, "symmetry": "Ag", "relative_intensity": null, "raman_active": true, "kinetic_energy": "O 99%", "motion": "stretches W–O"}], "all_absorbing_lines_cm-1": [37, 48, 70, 74, 88, 89, 112, 120, 129, 143, 147, 150, 157, 176, 181, 197, 198, 223, 228, 247, 254, 289, 291, 316, 318, 339, 342, 351, 365, 366, 376, 393, 402, 417, 438, 459, 635, 637, 724, 742, 747, 790, 820, 866, 875, 935, 936, 959], "their_relative_intensities": [0, 0, 0, 0, 0, 0, 1, 1, 1, 13, 15, 5, 0, 0, 1, 3, 3, 0, 1, 5, 1, 8, 8, 11, 0, 3, 0, 1, 7, 0, 2, 8, 3, 0, 7, 9, 1, 100, 28, 9, 45, 37, 49, 24, 0, 1, 15, 4]}, "ground_state": {"method": "r²SCAN", "program": "dft", "energy_above_hull_meV_per_atom": 0, "magnetic_order": "none"}, "notes_on_the_results": {"notes": ["The Born charges, as means over directions and each element's atoms, are 4.76 for La, 4.82 for W and −2.00 for O."]}, "run_times": {"this_property": ["r²SCAN DFPT Γ-point phonons, permittivity and Born charges with their ground state (34 atoms, 18 k-points): 16 min on 16 vCPUs (AMD EPYC)."]}}